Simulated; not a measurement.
{"material": "amorphous SiO₂/largely crystalline HfO₂ with an oxide layer of 75% B and 25% Ba", "family": "dipole layers between amorphous silica and largely crystalline hafnia", "design": {"dopant": "B", "codopant": "Ba", "share": 25}, "added_cations_1e14_per_cm2": {"B": 5.44, "Ba": 1.81}, "method": "Learned potentials made this structure. NEP89 quenched the two films, and PET-MAD relaxed them, and then, with every mass set to 25 u, melted the middle of the stack at 5000 K, held it at 3200 K for 4.5 ps, cooled it to 1400 K in 9 ps and then to 100 K, and relaxed it. r²SCAN at 500 eV (PAW, Γ point, dipole correction) then relaxed it for up to 12 steps, towards 0.12 eV/Å. Atoms tagged 0 stayed where the potentials put them, and those tagged 2 moved as one body. The undoped stacks' and crystalline oxides' values were calculated beforehand in the DFT code, with the same PAW files. A threshold shift is the vacuum step of a blank, which is the same stack with a layer of HfO₂, less this stack's.", "check_against_measurements": "This method missed its check: for six elements, differences between mean shifts were 0.32 V off, where 0.25 was allowed and predicting no change gives 0.44. That supports a large change's direction, and not its size. The other quantities are unchecked. No measured shift was compared for B. No measured shift was compared for Ba.", "limits": "There is no silicon channel, gate metal or fixed charge, and the layer was put at the interface by hand. The potentials have no explicit long-range electrostatics. PET-MAD's energies favour large dipoles more than r²SCAN's do, so it probably exaggerates differences between layers. The slab's free faces can set its gap. The melt's height is fixed by an assumed volume for each oxide, which the added thickness mostly repeats.", "note": "This is one small glass. Its step scatters from glass to glass by 0.6 to 1.2 V, depending on the layer, so only the mean of many is a prediction. A state's shares are as the DFT code divides it among the atoms, and another division would give other shares.", "zero_of_the_shifts": "The blank only adds HfO₂ to HfO₂, which should shift nothing, yet its vacuum step lies 0.26 ± 0.05 V from that of the stack with no layer, for an unknown cause. So the zero of these shifts is unsure by about that much, and those from the blank were mostly more negative than the measured ones.", "threshold_shift_of_all_cells_V": {"mean": -0.662, "standard_error": 0.083, "cells": 128, "mean_from_the_stack_with_no_layer": -0.397}, "r2SCAN": {"vacuum_step_hafnia_less_silica_eV": -1.45, "slab_gap_eV": 3.912, "highest_filled_state_shares": {"O": 0.93, "Si": 0.04, "Hf": 0.0, "B": 0.0, "Ba": 0.03}, "lowest_empty_state_shares": {"O": 0.38, "Si": 0.0, "Hf": 0.61, "B": 0.0, "Ba": 0.0}, "threshold_shift_V": -0.07, "largest_force_left_eV_per_angstrom": 0.081, "dopants": {"B": {"effective_coordination_number": 2.96, "oxygen_bond_angstrom": 1.368, "share_of_its_oxygens_on_Si": 0.15, "share_of_its_oxygens_on_Hf": 0.54}, "Ba": {"effective_coordination_number": 4.27, "oxygen_bond_angstrom": 2.655, "share_of_its_oxygens_on_Si": 0.29, "share_of_its_oxygens_on_Hf": 0.71}}, "Si_O_Si_bridges": 46, "oxygens_on_one_Si": 4, "O_O_bonds": 0}, "structure_from_the_learned_potentials": {"cell_angstrom": [10.5, 10.5, 29.0], "elements": "O Si O Si O O O Si O O Si Si O O Si Si O Si O Si O O O O O O Si O O Si Si O Si O O O O O O O O O Si O Si Si Si Si O O O O O O O O Si Si O O O O Si Si O O Si O O O O Si O O Hf O Hf O O O O O O O Hf Hf O Hf O O O O O O O O O O O Hf O Hf O O O Hf Hf O Hf O Hf O O O O Hf O O O O O Hf Hf Hf O Hf O Hf O O O O O Hf Hf O Hf Hf Hf O Hf O Hf O O O B O B B O O O O B Ba Ba O O O B B O", "tags": "1001101011100111000101100011100111001000000110010111100010001011001111101211211111111112221221112222222121112221222121212221111122212112222111221111111111111111111", "positions_angstrom": [[5.724, 0.683, 11.711], [8.084, 5.656, 6.582], [2.458, 1.23, 7.778], [0.572, 1.603, 12.011], [4.177, 6.149, 9.895], [4.621, 7.228, 5.487], [2.536, 3.019, 9.814], [8.967, 0.831, 7.167], [3.974, 6.976, 12.388], [5.261, 8.694, 10.586], [2.948, 3.289, 11.357], [7.81, 8.662, 6.784], [7.625, 8.585, 8.417], [8.404, 6.976, 10.431], [3.2, 6.28, 11.171], [6.477, 9.116, 9.562], [8.011, 5.58, 8.211], [2.859, 3.557, 5.749], [8.404, 7.239, 6.255], [8.197, 6.428, 13.221], [5.014, 1.647, 7.225], [8.878, 7.828, 12.705], [9.825, 2.679, 11.973], [6.356, 9.006, 6.152], [0.539, 3.223, 7.947], [4.599, 8.04, 7.951], [5.86, 2.216, 11.221], [9.08, 4.416, 10.177], [6.59, 6.569, 13.096], [5.016, 5.669, 5.901], [3.93, 6.607, 8.377], [7.564, 9.44, 10.749], [1.248, 7.394, 9.212], [2.677, 4.854, 11.676], [9.648, 1.973, 6.218], [4.716, 5.544, 7.479], [0.764, 0.911, 10.527], [10.43, 6.488, 8.935], [6.643, 5.344, 5.817], [5.637, 10.237, 8.74], [2.336, 6.854, 8.135], [2.965, 3.714, 7.361], [6.07, 1.26, 8.372], [7.221, 2.991, 11.682], [5.236, 7.42, 13.334], [10.417, 3.417, 6.428], [4.815, 8.59, 6.421], [8.701, 8.392, 11.182], [9.85, 0.458, 8.461], [10.017, 9.25, 10.883], [6.702, 3.44, 14.838], [1.939, 2.459, 12.291], [1.871, 7.143, 10.725], [3.967, 4.629, 5.154], [7.546, 1.38, 7.725], [0.984, 8.976, 9.026], [4.866, 9.773, 11.838], [3.644, 0.997, 6.636], [3.87, 9.921, 6.206], [9.304, 4.615, 6.197], [4.512, 3.008, 11.654], [1.226, 3.705, 5.446], [9.013, 5.851, 9.436], [8.67, 3.734, 11.598], [8.76, 9.914, 6.379], [3.258, 1.998, 5.39], [0.135, 10.198, 9.672], [5.513, 8.989, 13.162], [5.94, 2.259, 9.604], [8.658, 5.016, 12.601], [0.357, 0.594, 13.214], [2.073, 2.758, 8.313], [2.673, 5.369, 17.809], [3.216, 9.137, 22.024], [8.515, 3.406, 18.201], [8.384, 7.492, 19.922], [1.464, 8.023, 22.309], [1.494, 7.778, 20.232], [1.5, 0.021, 19.614], [4.912, 10.494, 20.071], [10.071, 10.403, 17.917], [6.858, 6.198, 16.18], [5.039, 2.474, 20.219], [3.228, 2.814, 18.434], [3.213, 1.21, 19.685], [3.085, 6.549, 19.614], [3.159, 7.968, 18.157], [10.215, 0.11, 23.412], [8.463, 4.208, 23.838], [4.962, 4.207, 23.846], [1.516, 5.278, 20.016], [8.466, 1.402, 23.787], [1.466, 9.462, 23.836], [4.904, 7.804, 20.172], [7.098, 4.806, 18.815], [9.907, 4.919, 18.636], [10.214, 9.137, 22.023], [8.463, 9.459, 23.838], [4.964, 6.65, 23.788], [3.216, 5.357, 23.414], [10.211, 1.36, 21.828], [3.216, 0.106, 23.415], [1.461, 6.651, 23.781], [8.522, 2.508, 20.09], [1.46, 1.403, 23.785], [10.266, 1.083, 19.701], [10.374, 6.563, 19.71], [1.418, 2.486, 20.213], [6.714, 0.108, 23.414], [3.217, 3.888, 22.023], [8.463, 2.772, 22.312], [8.557, 10.415, 20.011], [6.71, 3.888, 22.025], [3.216, 1.36, 21.832], [4.965, 9.458, 23.842], [1.363, 3.832, 18.596], [6.709, 6.611, 21.832], [3.434, 0.004, 17.984], [6.712, 9.139, 22.022], [6.688, 2.32, 18.26], [10.214, 6.61, 21.828], [8.463, 8.023, 22.312], [6.713, 5.356, 23.416], [1.542, 9.282, 17.86], [4.746, 5.298, 19.667], [8.668, 9.098, 18.379], [6.073, 7.452, 17.965], [4.842, 9.181, 18.564], [1.467, 4.209, 23.838], [3.216, 6.611, 21.831], [4.968, 1.401, 23.791], [8.353, 2.225, 16.248], [8.466, 6.648, 23.782], [5.138, 3.652, 18.525], [6.486, 6.431, 19.733], [10.215, 3.886, 22.023], [4.964, 8.02, 22.313], [1.466, 2.772, 22.311], [10.215, 5.357, 23.411], [2.785, 5.71, 15.44], [6.75, 0.992, 19.767], [6.715, 9.986, 18.322], [4.963, 2.77, 22.315], [6.713, 1.362, 21.831], [8.407, 4.463, 16.179], [5.106, 3.87, 16.565], [8.025, 5.704, 15.694], [10.422, 7.879, 18.195], [5.515, 4.014, 15.296], [4.032, 5.854, 14.934], [10.36, 2.442, 18.166], [7.938, 8.238, 16.705], [1.458, 9.678, 16.007], [4.775, 4.794, 14.444], [6.953, 7.366, 16.89], [0.372, 1.531, 15.618], [1.6, 8.888, 13.44], [3.317, 9.954, 12.015], [4.548, 7.124, 14.793], [8.746, 6.316, 14.746], [7.776, 3.263, 15.67], [2.325, 4.989, 16.515], [1.464, 3.949, 16.463]]}, "structure_after_r2SCAN": {"cell_angstrom": [10.5, 10.5, 29.0], "elements": "O Si O Si O O O Si O O Si Si O O Si Si O Si O Si O O O O O O Si O O Si Si O Si O O O O O O O O O Si O Si Si Si Si O O O O O O O O Si Si O O O O Si Si O O Si O O O O Si O O Hf O Hf O O O O O O O Hf Hf O Hf O O O O O O O O O O O Hf O Hf O O O Hf Hf O Hf O Hf O O O O Hf O O O O O Hf Hf Hf O Hf O Hf O O O O O Hf Hf O Hf Hf Hf O Hf O Hf O O O B O B B O O O O B Ba Ba O O O B B O", "tags": "1001101011100111000101100011100111001000000110010111100010001011001111101211211111111112221221112222222121112221222121212221111122212112222111221111111111111111111", "positions_angstrom": [[5.698, 0.665, 11.725], [8.084, 5.656, 6.582], [2.458, 1.23, 7.778], [0.518, 1.611, 12.095], [4.156, 6.15, 9.903], [4.621, 7.228, 5.487], [2.51, 2.981, 9.821], [8.967, 0.831, 7.167], [3.862, 6.978, 12.404], [5.261, 8.692, 10.586], [2.916, 3.268, 11.361], [7.81, 8.662, 6.784], [7.625, 8.585, 8.417], [8.369, 6.964, 10.429], [3.152, 6.266, 11.162], [6.478, 9.121, 9.562], [8.011, 5.58, 8.211], [2.859, 3.557, 5.749], [8.404, 7.239, 6.255], [8.032, 6.414, 13.29], [5.014, 1.647, 7.225], [8.717, 7.801, 12.742], [9.781, 2.702, 12.054], [6.356, 9.006, 6.152], [0.539, 3.223, 7.947], [4.599, 8.04, 7.951], [5.833, 2.198, 11.232], [9.062, 4.43, 10.23], [6.422, 6.515, 13.163], [5.016, 5.669, 5.901], [3.93, 6.607, 8.377], [7.56, 9.448, 10.751], [1.242, 7.394, 9.207], [2.644, 4.832, 11.659], [9.648, 1.973, 6.218], [4.716, 5.544, 7.479], [0.655, 0.878, 10.62], [10.43, 6.488, 8.935], [6.643, 5.344, 5.817], [5.637, 10.237, 8.74], [2.336, 6.854, 8.135], [2.965, 3.714, 7.361], [6.07, 1.26, 8.372], [7.186, 2.976, 11.71], [5.092, 7.404, 13.38], [10.417, 3.417, 6.428], [4.815, 8.59, 6.421], [8.656, 8.361, 11.208], [9.85, 0.458, 8.461], [9.995, 9.175, 10.891], [6.498, 3.479, 15.139], [1.909, 2.448, 12.299], [1.837, 7.128, 10.717], [3.967, 4.629, 5.154], [7.546, 1.38, 7.725], [0.984, 8.976, 9.026], [4.832, 9.757, 11.833], [3.644, 0.997, 6.636], [3.87, 9.921, 6.206], [9.304, 4.615, 6.197], [4.48, 2.987, 11.653], [1.226, 3.705, 5.446], [9.008, 5.849, 9.446], [8.624, 3.746, 11.646], [8.76, 9.914, 6.379], [3.258, 1.998, 5.39], [0.1, 10.172, 9.699], [5.428, 8.96, 13.175], [5.933, 2.242, 9.617], [8.545, 5.022, 12.662], [0.349, 0.651, 13.353], [2.073, 2.758, 8.313], [2.55, 5.388, 18.136], [3.021, 9.139, 22.334], [8.325, 3.449, 18.482], [8.199, 7.512, 20.244], [1.269, 8.025, 22.62], [1.306, 7.782, 20.552], [1.308, 0.047, 19.921], [4.725, 10.511, 20.385], [9.893, 10.421, 18.215], [6.64, 6.304, 16.341], [4.845, 2.496, 20.522], [3.038, 2.819, 18.732], [3.024, 1.227, 19.992], [2.901, 6.568, 19.925], [2.967, 7.998, 18.486], [10.02, 0.112, 23.723], [8.268, 4.21, 24.149], [4.767, 4.209, 24.156], [1.327, 5.294, 20.305], [8.271, 1.404, 24.098], [1.271, 9.464, 24.147], [4.728, 7.824, 20.477], [6.908, 4.85, 19.077], [9.716, 4.938, 18.943], [10.018, 9.14, 22.334], [8.268, 9.462, 24.149], [4.768, 6.652, 24.099], [3.02, 5.359, 23.725], [10.016, 1.362, 22.138], [3.021, 0.109, 23.726], [1.266, 6.654, 24.092], [8.332, 2.534, 20.374], [1.265, 1.405, 24.095], [10.079, 1.118, 19.992], [10.185, 6.577, 20.02], [1.221, 2.514, 20.512], [6.519, 0.11, 23.725], [3.022, 3.89, 22.334], [8.267, 2.774, 22.623], [8.377, 10.442, 20.318], [6.515, 3.891, 22.335], [3.021, 1.363, 22.143], [4.77, 9.46, 24.152], [1.177, 3.857, 18.879], [6.514, 6.613, 22.143], [3.252, 0.029, 18.302], [6.516, 9.141, 22.333], [6.482, 2.351, 18.564], [10.019, 6.612, 22.139], [8.268, 8.025, 22.623], [6.518, 5.359, 23.727], [1.366, 9.32, 18.152], [4.572, 5.318, 19.999], [8.498, 9.112, 18.708], [5.879, 7.455, 18.24], [4.662, 9.205, 18.876], [1.272, 4.212, 24.149], [3.02, 6.613, 22.141], [4.772, 1.403, 24.101], [8.174, 2.325, 16.551], [8.27, 6.651, 24.093], [4.933, 3.689, 18.82], [6.295, 6.453, 20.028], [10.02, 3.888, 22.334], [4.769, 8.023, 22.624], [1.271, 2.774, 22.621], [10.02, 5.36, 23.722], [2.679, 5.814, 15.787], [6.559, 1.022, 20.068], [6.537, 10.005, 18.641], [4.768, 2.772, 22.626], [6.518, 1.365, 22.141], [8.207, 4.573, 16.406], [4.919, 3.97, 16.862], [7.798, 5.781, 15.849], [10.256, 7.9, 18.519], [5.321, 4.074, 15.585], [3.865, 5.918, 15.145], [10.176, 2.47, 18.439], [7.788, 8.24, 17.041], [1.318, 9.72, 16.295], [4.597, 4.836, 14.704], [6.769, 7.393, 17.167], [0.142, 1.511, 15.851], [1.687, 9.002, 13.627], [3.285, 9.952, 12.01], [4.335, 7.179, 14.821], [8.496, 6.329, 14.841], [7.589, 3.355, 15.955], [2.202, 5.048, 16.828], [1.321, 4.022, 16.747]]}, "run_times": ["melt and quench of 2 cells with the learned potential PET-MAD, 64 runs (163 atoms): 2,264 to 5,945 s each on 4 vCPUs (AMD EPYC, Intel Xeon).", "r²SCAN relaxation, 128 runs (163 atoms): 100 to 1,123 s each on 16 vCPUs (AMD EPYC, Intel Xeon).", "HSE06 single point, 4 runs (163 atoms): 363 to 443 s each on 16 vCPUs (AMD EPYC)."]}